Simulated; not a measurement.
{"formula": "BaRhGa3", "space_group": "Imma", "property": "orbital make-up of the electronic states", "method": {"name": "r²SCAN, with Löwdin's projections of the states", "program": "our DFT code", "known_error": "In our tests on 61 crystals, our DFT code and VASP agreed within 0.05 eV on a centre and 1 point on a share nine times in ten, but another choice of orbitals often changes a share by 10 to 60% of itself, and typically moves a centre by 0.1 eV, or by 0.3 for an early metal's d and 0.7 for a metal's p."}, "notes": ["Our DFT code projects the states on free atoms' orbitals, made orthogonal by Löwdin's method, and our own script averages over energy, so counts and shares are approximate.", "A shell's centre is the mean energy of the middle 80% of its filled states, over all its element's atoms, and its marks are the means around their 10% and 90% points. Its count includes its share of the bonds, so a formally empty shell has one too.", "Energies are from the Fermi level, and states are counted down to −12 eV, or −17 for Ba 5p, Ga 4s and Ga 4p. A shell may have gaps between its marks, so its centre is a mean and needn't be a level. Weight in a distant band can pull a mark far out, and the centre too.", "Densities of states are of both spins, and are converged to about 5%, except beside narrow peaks and in dips. Those at the Fermi level are averaged over about 0.1 eV, so beside a steep edge they take in its tail.", "The rest of the states lies in shells that aren't named, such as most elements' outer s, or in no orbital, as between the atoms. Most metals' empty p shells aren't projected on, so their neighbours' counts and shares take in part of that weight.", "The empty d shell of Ba is projected on for the shares, and not for the counts.", "The d shell of Ba is wide enough to take in part of the neighbours' states, so its weight at the Fermi level can be too high.", "These states are calculated without spin–orbit coupling, which would split Ba 5p."], "values": {"filled_shells": {"Ba 5p": {"electrons_per_atom": 5.9, "centre_eV": -13.91, "lower_mark_eV": -14.2, "upper_mark_eV": -13.1}, "Rh 4d": {"electrons_per_atom": 8.4, "centre_eV": -2.93, "lower_mark_eV": -4.8, "upper_mark_eV": -1.3}, "Ga 4s": {"electrons_per_atom": 1.2, "centre_eV": -6.47, "lower_mark_eV": -9.1, "upper_mark_eV": -3.0}, "Ga 4p": {"electrons_per_atom": 2.2, "centre_eV": -3.05, "lower_mark_eV": -8.3, "upper_mark_eV": -0.5}}, "states_at_the_fermi_level_per_eV_per_atom": 0.33, "mean_states_per_eV_per_atom_in_ranges_from_the_fermi_level": {"−1.5 to 0 eV": 0.46, "−0.3 to 0 eV": 0.42, "0 to 0.3 eV": 0.3, "0 to 1.5 eV": 0.43}, "shares_at_the_fermi_level_percent": {"Ga 4p": 51, "Rh 4d": 24, "Ba 5d": 14, "Ga 4s": 6, "the rest": 5}, "states_at_the_fermi_level_per_eV_per_atom_of_its_element": {"Ba 5d": 0.23, "Rh 4d": 0.4, "Ga 4s": 0.031, "Ga 4p": 0.28}}, "structure": {"cell": {"a": 6.286, "b": 9.676, "c": 7.266}, "sites": [["Ba", "4e", 0, 0.25, 0.405], ["Rh", "4a", 0, 0, 0], ["Ga", "4e", 0, 0.25, 0.9174], ["Ga", "8g", 0.25, 0.5539, 0.25]], "relaxed_in": "r²SCAN", "starting_structure": "a calculated one from the Open Quantum Materials Database"}, "ground_state": {"method": "r²SCAN", "program": "our DFT code", "energy_above_hull_meV_per_atom": 30, "magnetic_order": "none"}, "notes_on_the_results": {"notes": ["Within 1.5 eV of the Fermi level the density of states, per eV and atom and averaged over about 0.1 eV, is highest (0.63) at +1.05 eV. Within 1.5 eV of the Fermi level it is lowest (0.30) at +0.15 eV."]}, "run_times": {"this_property": ["Our DFT code, r²SCAN single point with density of states, 2 runs (10 atoms, 8×8×8 k-mesh, 14×14×14 k-mesh for the density of states): 51 to 53 s each on 16 vCPUs (AMD EPYC).", "Of these, the runs added for the analysis of the shells (methods run: r²SCAN) used 14 vCPU-minutes.", "Of these, the runs added for the analysis of the Fermi level (methods run: r²SCAN) used 14 vCPU-minutes.", "A calculation may also rest on runs that weren't added for it."]}}